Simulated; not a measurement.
{"formula": "BiCuPdS3", "space_group": "P2_12_12_1", "property": "band gap under pressure", "method": {"name": "r²SCAN, from cells of slightly less and more volume with the shape and atoms relaxed, at 0 K", "program": "dft", "known_error": "In our tests of r²SCAN on nine mostly stiff crystals without moments, the gap's dE/d ln V was on average 1.0 eV from the measured one and its dE/dP 7 meV per GPa, though a soft crystal's error per GPa can be many times that."}, "notes": ["The slopes leave out spin–orbit coupling, which can change them.", "The remaining notes are on the crystal's structure and ground state.", "r²SCAN puts Cu's and Ag's filled d levels too high, so such a compound's gap is typically 0.6 to 1.1 eV too narrow, and can close."], "caution": "Some of these results are doubtful; see the notes after them.", "values": {"gap_slope_with_pressure_meV_per_GPa": 11.3, "gap_slope_with_log_volume_eV": -0.66, "least_direct_gap_slope_with_log_volume_eV": -0.13, "hydrostatic_bulk_modulus_GPa": 58.2}, "structure": {"cell": {"a": 4.981, "b": 7.69, "c": 12.779}, "sites": [["Bi", "4a", 0.0724, 0.1201, 0.128], ["Cu", "4a", 0.0239, 0.1192, 0.4371], ["Pd", "4a", 0.0046, 0.6311, 0.7507], ["S", "4a", 0.2279, 0.6342, 0.9148], ["S", "4a", 0.2292, 0.1261, 0.9114], ["S", "4a", 0.2433, 0.3801, 0.7039]], "relaxed_in": "r²SCAN", "starting_structure": "a calculated one from the Open Quantum Materials Database"}, "ground_state": {"method": "r²SCAN", "program": "dft", "energy_above_hull_meV_per_atom": 0, "band_gap_eV": 0.66, "band_gap_with_spin_orbit_eV": 0.58, "magnetic_order": "none"}, "notes_on_the_results": {"notes": ["With 2% less and more volume (steps of 0.02 in ln V), and the shape and atoms relaxed, the pressure changes by +1.24 and −1.09 GPa, which is a bulk modulus of 58.2 GPa. Each 1% of volume changes a by 0.66%, b by 0.25% and c by 0.09%.", "The r²SCAN gap changes by +16 meV when squeezed and by −11 meV when stretched, so dE/d ln V is −0.66 eV and dE/dP is 11.3 meV per GPa.", "The least direct gap changes by 0 meV when squeezed and by −5 meV when stretched, so its dE/d ln V is −0.13 eV and its dE/dP is 2.2 meV per GPa. The two sides differ, so that slope is rough.", "A slope of under 1 eV in the volume is within the method's error, so even its sign is unsure.", "The remaining notes are on the crystal's structure and ground state.", "The ground state's band edges weren't searched for again with spin–orbit coupling, so its gap with that may be too wide."]}, "run_times": {"this_property": ["r²SCAN relaxation in a fixed cell, 6 runs (24 atoms, 96 k-points): from 37 s (4 steps) to 70 s (5 steps) on 16 vCPUs, summing to 5.2 min.", "r²SCAN single point with band energies, 3 runs (24 atoms, 48 k-points, bands at 28 k-points): 13 to 39 s each on 16 vCPUs, summing to 76 s.", "Together these used 1.7 vCPU-hours."]}}